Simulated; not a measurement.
{"formula": "CoNi4Ga5", "space_group": "P4/mmm", "property": "magnetocrystalline anisotropy and orbital moments", "method": {"name": "r²SCAN with spin–orbit coupling, in the projected form, by second variation, summed by tetrahedra", "program": "dft", "known_error": "On 20 ferromagnetic metals in our tests, given their measured structures and orders, it had the measured easy direction for 16 and the anisotropy constant within a factor of two for 10, but another order can reverse its sign. r²SCAN has no unique form for spins that can tilt. On 60 random magnets with small cells, in the DFT code but with smearing, older PAW data and coarser k-meshes, the spin–orbit part in its multicollinear form, which we trust less, differed from the projected form's by a median of 21%, and had the other sign for 6. In the projected form, second variation came within 10% of self-consistent runs for 56 of the 58 of those that had both."}, "notes": ["The anisotropy is for 0 K, and includes the dipolar energy. We haven't tested the orbital moments against measurements.", "An element's sites are numbered as they come in the structure.", "The remaining notes are on the crystal's structure and ground state.", "r²SCAN puts the magnetic metals Cr, Fe and Co too low in energy beside many of their compounds, so one that has been made can seem unstable, most of all where that element is among its competing phases.", "r²SCAN can give a metal moments that are too large, or that the real one lacks, and can choose the wrong order."], "structure": {"cell": {"a": 2.888, "c": 14.245}, "sites": [["Co", "1a", 0, 0, 0], ["Ni", "2g", 0, 0, 0.1992], ["Ni", "2g", 0, 0, 0.3987], ["Ga", "1d", 0.5, 0.5, 0.5], ["Ga", "2h", 0.5, 0.5, 0.0979], ["Ga", "2h", 0.5, 0.5, 0.2994]], "relaxed_in": "r²SCAN", "starting_structure": "a calculated one from the Alexandria database"}, "values": {"anisotropy_constant_MJ_per_m3": -0.024, "anisotropy_energy_meV_per_magnetic_atom": -0.018, "easy_plane_at_right_angles_to": "c", "direction_is_clear_of_the_k_point_error": true, "spin_magnetisation_T": 0.09, "orbital_moments_μB": {"spins along c": {"Co": 0.028, "Ni1": 0.002}, "spins along a": {"Co": 0.039, "Ni1": 0.005}}}, "ground_state": {"method": "r²SCAN", "program": "dft", "energy_above_hull_meV_per_atom": 49, "magnetic_order": "ferromagnetic"}, "notes_on_the_results": {"notes": ["Spin–orbit coupling is added to the collinear state by second variation. In r²SCAN the spin moments within atomic spheres are Co 0.89, Ni1 0.07 μB.", "The spins lie in the plane at right angles to c. Along c they cost 0.0177 meV per magnetic atom more, so K = −0.0239 MJ/m³, to within about 0.0054 from the k-points and how they are summed.", "In meV per magnetic atom, the energy along a less that along c is made of −0.0134 from spin–orbit coupling in second variation with smearing, +0.0022 from removing the smearing and −0.0066 from the dipolar fields between the atoms (without a sample's shape). Half the change in each element's spin–orbit energy is Co −0.0315, Ni +0.0119, Ga +0.0059. That splits what two elements cause together equally between them, and would add up to the first part if second order were exact.", "Orbital moments are means over a site's atoms, projected on orthogonalised (Löwdin) atomic orbitals, in second variation, and positive where parallel to the atom's spin.", "The anisotropy field 2|K|/M would be 0.68 T, but no field, magnetic hardness or energy product is given as a value where μ₀M is under 0.2 T.", "The dipolar part is summed over the spin density of the run without spin–orbit coupling. It leaves out each atom's field on itself, taking an atom to be all the points that lie nearest to it. With touching spheres as the atoms, it would be −0.0062 meV per magnetic atom, in place of −0.0066.", "In its projected form, r²SCAN sees the spin density only along the direction that is being tested, so a tilt of the spins away from that direction has no exchange field.", "The finest k-mesh has 4,056 points. The directions' energies are summed on it by tetrahedra, which have no smearing but converge more slowly with the k-mesh. The density, the spin and orbital moments and the elements' shares have a Gaussian smearing of 0.1 eV. The PAW data and the cutoff, of 561 eV, are the defaults of the DFT code."]}, "run_times": {"this_property": ["r²SCAN single point (10 atoms, 507 k-points, spin-polarised): 29 s on 4 vCPUs (Intel Xeon).", "NumPy and SciPy, dipolar sum over the spin density: 7 s on 4 vCPUs (Intel Xeon).", "r²SCAN single point with force-theorem magnetic anisotropy, continued from the converged state (10 atoms, 507 k-points, 4,056-point k-mesh for the non-self-consistent bands, spin-polarised): 5.2 min on 4 vCPUs (Intel Xeon).", "Together these used 23 vCPU-minutes."]}}